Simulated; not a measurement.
{"formula": "MnCrS4", "space_group": "P2/m", "property": "one free layer's structure and bands, and the energy to peel it off the crystal", "method": {"name": "r²SCAN+rVV10", "program": "dft", "known_error": "Layers with moments or a Hubbard U are all but untested against measurement, and in our tests of r²SCAN+rVV10 on others its exfoliation energies lay within the wide scatter of measurements for three crystals and 35% under the one measurement for a fourth, and of gapless layers only graphene has been compared, whose work function it put 0.3 eV too low."}, "notes": ["Energies are for each Å² that the layer has in the crystal.", "The layer's values leave out spin–orbit coupling.", "The free layer keeps the order of spins that it has within the crystal, and no other was tried.", "r²SCAN can give a metal moments that the real one lacks, so the layer's may be false, and so may the bands that it has with them.", "The shortest contact between the crystal's layers is S–S.", "The layer was relaxed with about 14 Å of vacuum between its images, keeping its symmetry, and wasn't tested for distortions or unstable vibrations. Its cell is converged to about 0.3% by its stress, with any steps made between relaxations in fixed cells.", "The space group and the ground state are the bulk crystal's, as are the sizes of the errors in the later notes, though their warnings about the method hold for the layer too.", "The remaining notes are on the crystal's structure and ground state.", "Without a U, r²SCAN+rVV10 can turn an insulating sulfide or selenide with moments into a metal, as r²SCAN did GaV₄S₈ in our tests, though most such metals had no gap in HSE06 either.", "r²SCAN+rVV10 can give a metal moments that are too large, or that the real one lacks, and can choose the wrong order."], "values": {"exfoliation_energy_meV_per_Å2": 25.9, "exfoliation_energy_meV_per_atom": 85, "layer_band_gap_eV": 0.0, "layer_states_at_fermi_level_per_eV_per_atom": 0.38, "layer_work_function_eV": 6.37, "layer_magnetic_order": "ferromagnetic", "layer_net_moment_μB_per_formula_unit": 5.15, "layer_thickness_between_outermost_nuclei_Å": 2.74, "layer_strain_when_freed_percent": {"least": -2.0, "greatest": -1.9}, "layer_spacing_in_the_crystal_Å": 5.33, "shortest_contact_between_layers_Å": 3.32}, "structure": {"free_layer": {"layer_group_in_its_standard_setting": "p2/m11", "cell": {"a": 3.315, "b": 5.713, "gamma": 90.0}, "columns": ["element", "x", "y", "height_Å", "moment_within_its_sphere_μB"], "atoms": [["Mn", 0.0, 0.0, 0.0, 3.01], ["Cr", 0.5, 0.5, 0.0, 2.46], ["S", 0.0, 0.6693, -1.368, -0.16], ["S", 0.5, 0.162, -1.356, -0.15], ["S", 0.5, 0.838, 1.356, -0.15], ["S", 0.0, 0.3307, 1.368, -0.16]], "relaxed_in": "r²SCAN+rVV10"}, "bulk_crystal": {"cell": {"a": 5.829, "b": 3.378, "c": 5.33, "beta": 90.13}, "sites": [["Mn", "1a", 0, 0, 0], ["Cr", "1e", 0.5, 0.5, 0], ["S", "2m", 0.332, 0, 0.2485], ["S", "2n", 0.1628, 0.5, 0.7555]], "relaxed_in": "r²SCAN+rVV10", "starting_structure": "a calculated one from the Alexandria database"}}, "ground_state": {"method": "r²SCAN+rVV10", "program": "dft", "energy_above_hull_meV_per_atom": 56, "magnetic_order": "ferromagnetic"}, "run_times": {"this_property": ["r²SCAN+rVV10 single point, 11 runs (6 atoms, spin-polarised): from 14 s (160 k-points, cell with vacuum) to 50 s (2,080 k-points) on 16 vCPUs (AMD EPYC), summing to 5.7 min.", "r²SCAN+rVV10 relaxation in a fixed cell, 4 runs (6 atoms, 160 k-points, spin-polarised, cell with vacuum, 4 steps): 16 to 19 s each on 16 vCPUs (AMD EPYC), summing to 69 s.", "r²SCAN+rVV10 single point with band energies, 2 runs (6 atoms, 170 k-points, spin-polarised, cell with vacuum): 14 s (bands at 12 k-points) and 17 s (bands at 200 k-points) on 16 vCPUs (AMD EPYC).", "Together these used 2.0 vCPU-hours."]}}